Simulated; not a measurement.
{"material": "Fm-3m ThP(100) on P-62m TaN(11-20)", "family": "joints between two conductors", "design": {"substrate": "TaN", "film": "ThP", "fit": 1}, "method": "One abrupt interface between two stoichiometric slabs in vacuum, at 0 K, with the film strained to the substrate. Indices are on the axes of each space group's standard setting. Each crystal was relaxed beforehand in r²SCAN+rVV10 in VASP. The learned potential PET-MAD ranked its faces and endings, and with D3 chose the arrangement, and but for magnetic metals and some other magnets set the film's thinning and inner displacements and each slab's far face, which DFT holds as they are. r²SCAN+rVV10 in our DFT code (PAW, 480 eV, dipole correction) relaxed up to 6 Å on each side of the interface, and the same atoms of each slab alone, for up to three pairs of endings. The values are those of the pair with the highest work of separation less the cost of its two cuts, which is the potential's less what the bare slabs gain in DFT. That pair's bare substrate is then looked up in a table, made once beforehand, of the slabs that this library's calculations relaxed for the same cut of that face. The lowest in the same cell and on the same k-mesh is taken, unless one on another mesh, or in a smaller cell that tiles this one, is clearly lower. Any with more paired anions is passed over. The table's slab is run as it stands, in this cell and on this k-mesh, and here it's 0.44 J/m² lower than the search's own. So the work of separation, the substrate's bare levels and the contact potential are that slab's. The bare film is the search's own, and may not be its lowest.", "check_against_measurements": {"summary": "The works were compared with published values for 30 pairs. The 6 pairs of solid elements, whose values rest on estimated surface energies, were 0.27 J/m² off (root mean square), but the 24 of a metal on a carbide, nitride or boride, mostly measured as liquid drops and then raised by 28% (the median by which the solid metals' calculated surface energies exceed their liquids' measured surface tensions), were 1.3 J/m² too high on average, and their differences hardly beat predicting none (1.15 against 1.26 J/m²). The work functions of 41 faces, nearly all of elements, were 0.31 eV off, and 0.11 eV too low on average. Works between other compounds, and the distance, are unchecked. About a fifth of the library was added after this comparison: most of its magnets, ordered alloys and semimetals, every crystal of over 24 atoms, and those with Pr, Nd or a noble gas.", "properties": {"work of separation": {"bar": "missed, with an error in a change of 1.18 J/m², against a bar of 0.45 and 1.44 for predicting no change", "least_change_taken_as_resolved": "1.45 J/m²"}, "contact potential": {"bar": "missed, with an error in a change of 0.41 eV, against a bar of 0.30 and 0.82 for predicting no change", "least_change_taken_as_resolved": "0.45 eV"}}}, "warnings": ["Nothing tests how far the two crystals would react in time, or whether this interface could be grown. Other faces, endings or oxygen contents can give very different values."], "caution": "Some of these results are doubtful; see the notes after them.", "substrate": {"formula": "TaN", "space_group": "P-62m", "lattice_lengths_A": [5.193, 5.193, 2.905], "face": "(11-20)", "cells_in_the_ending": 1, "outer_planes_before_relaxing": "N₂, N at 0.5 Å, Ta₃ at 1.0 Å, N₂ at 2.6 Å", "on_the_relaxed_bare_face": "each element's outermost atom lies at a depth of 0.0 Å for N and 0.6 Å for Ta", "bare_work_function_eV": 5.07}, "film": {"formula": "ThP", "space_group": "Fm-3m", "lattice_lengths_A": [5.854, 5.854, 5.854], "face": "(100)", "cells_in_the_ending": 1, "outer_planes_before_relaxing": "ThP, ThP at 2.9 Å", "on_the_relaxed_bare_face": "each element's outermost atom lies at a depth of 0.0 Å for P and 0.2 Å for Th", "note": "The lattice lengths are the unstrained crystal's, and the bare levels the strained film's.", "bare_work_function_eV": 2.85}, "fit": "3 cells of ThP(100) on 2 of TaN(11-20), with [001] along [0001], in 52.3 Å² and 84 atoms; the film is strained by +2.4% and −0.8% in the plane and +0.0% along its normal", "values": {"work_of_separation_J_per_m2": null, "shortest_distance_across_A": 2.51, "contact_potential_eV": -2.21}, "standard_errors": {}, "definitions": {"work_of_separation_J_per_m2": "The energy to part the interface into two relaxed slabs, with the film still strained.", "shortest_distance_across_A": "The shortest distance between an atom of the substrate and one of the film.", "contact_potential_eV": "The film's work function less the substrate's, on the bare faces that join."}, "search": ["TaN ends, before relaxing and in one cell of its face, in N₂, N at 0.5 Å, Ta₃ at 1.0 Å, N₂ at 2.6 Å", "ThP ends, before relaxing and in one cell of its face, in ThP, ThP at 2.9 Å"], "other_endings": [], "bonding": "shortest distance across 2.51 Å (Th–N, the film's atom first); contacts within 1.17 times their covalent radii and 0.7 Å of both atoms' shortest: Th–N 13.4 per nm² at 2.51–3.21 Å, Th–Ta 1.9 per nm² at 3.17 Å", "structure": {"cell_A": [[-5.81, 0.0, 0.0], [-2.905, -8.994, 0.0], [0.0, 0.0, 35.84]], "symbols": "Ta Ta Ta N N N Ta Ta Ta N N N Ta Ta Ta N N N Ta Ta Ta N N N Ta Ta Ta N N N Ta Ta Ta N N N Ta Ta Ta N N N Ta Ta Ta N N N Ta Ta Ta N N N Ta Ta Ta N N N Th P Th P Th P Th P Th P Th P Th P Th P Th P Th P Th P Th P", "substrate_atoms": 60, "positions_from_the_learned_potential_A": [[-5.81, -8.98, 6.59], [-4.36, -2.97, 6.94], [-4.36, -6.0, 6.95], [-5.81, -4.48, 6.85], [-5.81, -1.59, 7.78], [-5.81, -7.39, 7.79], [-5.81, -4.5, 9.22], [-4.36, -7.5, 9.39], [-4.36, -1.49, 9.39], [-5.81, -8.99, 9.95], [-5.81, -6.21, 10.33], [-5.81, -2.78, 10.33], [-5.81, -8.99, 11.95], [-4.36, -3.0, 11.95], [-4.36, -6.0, 11.95], [-5.81, -4.5, 12.5], [-5.81, -1.77, 12.97], [-5.81, -7.23, 12.97], [-5.81, -4.5, 14.55], [-4.36, -7.5, 14.54], [-4.36, -1.5, 14.55], [-2.91, -0.0, 15.14], [-5.78, -6.26, 15.54], [-5.85, -2.74, 15.56], [-2.91, -0.06, 17.18], [-4.36, -2.96, 17.05], [-4.36, -6.07, 17.2], [-5.73, -4.53, 17.79], [-5.83, -1.83, 18.23], [-5.89, -7.3, 18.08], [-2.9, -8.98, 6.59], [-1.45, -2.97, 6.94], [-7.26, -6.0, 6.95], [-2.9, -4.48, 6.85], [-2.91, -1.59, 7.78], [-2.9, -7.39, 7.79], [-2.9, -4.5, 9.22], [-7.26, -7.5, 9.39], [-1.45, -1.49, 9.39], [-8.71, -8.99, 9.95], [-2.9, -6.21, 10.33], [-2.9, -2.78, 10.33], [-2.9, -8.99, 11.95], [-1.45, -3.0, 11.95], [-7.26, -6.0, 11.95], [-2.9, -4.5, 12.5], [-2.9, -1.77, 12.97], [-2.9, -7.23, 12.97], [-2.91, -4.5, 14.55], [-7.26, -7.49, 14.54], [-1.45, -1.5, 14.55], [-5.81, -0.0, 15.14], [-2.94, -6.26, 15.55], [-2.86, -2.74, 15.56], [-5.81, -0.06, 17.18], [-1.45, -3.05, 17.23], [-7.26, -6.03, 17.05], [-2.99, -4.53, 17.79], [-2.89, -1.83, 18.23], [-2.82, -7.3, 18.08], [-4.36, -0.78, 29.04], [-1.45, -0.78, 29.25], [-1.45, -0.77, 26.26], [-4.36, -0.77, 26.27], [-4.36, -0.77, 23.4], [-1.46, -0.78, 23.24], [-1.45, -1.01, 20.08], [-4.36, -0.72, 20.64], [-1.45, -3.78, 29.04], [-4.36, -3.77, 29.25], [-4.36, -3.77, 26.26], [-1.46, -3.77, 26.27], [-1.45, -3.77, 23.38], [-4.36, -3.76, 23.24], [-4.35, -3.74, 19.95], [-1.45, -3.85, 20.58], [-4.36, -6.77, 29.04], [-7.26, -6.77, 29.25], [-7.26, -6.77, 26.26], [-4.36, -6.77, 26.27], [-4.36, -6.75, 23.36], [-7.27, -6.77, 23.26], [-7.26, -6.91, 20.11], [-4.36, -6.68, 20.59]], "relaxed_positions_A": [[-5.81, -8.98, 6.59], [-4.36, -2.97, 6.94], [-4.36, -6.0, 6.95], [-5.81, -4.48, 6.85], [-5.81, -1.59, 7.78], [-5.81, -7.39, 7.79], [-5.81, -4.5, 9.22], [-4.36, -7.5, 9.39], [-4.36, -1.49, 9.39], [-5.81, -8.99, 9.95], [-5.81, -6.21, 10.33], [-5.81, -2.78, 10.33], [-5.81, -8.99, 11.95], [-4.36, -3.0, 11.95], [-4.36, -6.0, 11.95], [-5.81, -4.5, 12.5], [-5.81, -1.77, 12.97], [-5.81, -7.23, 12.97], [-5.8, -4.49, 14.54], [-4.36, -7.49, 14.55], [-4.36, -1.49, 14.54], [-2.9, 0.0, 15.1], [-5.79, -6.26, 15.55], [-5.82, -2.73, 15.55], [-2.89, -0.0, 17.15], [-4.36, -2.94, 17.09], [-4.36, -6.04, 17.19], [-5.73, -4.49, 17.77], [-5.85, -1.8, 18.16], [-5.89, -7.23, 18.1], [-2.9, -8.98, 6.59], [-1.45, -2.97, 6.94], [-7.26, -6.0, 6.95], [-2.9, -4.48, 6.85], [-2.91, -1.59, 7.78], [-2.9, -7.39, 7.79], [-2.9, -4.5, 9.22], [-7.26, -7.5, 9.39], [-1.45, -1.49, 9.39], [-8.71, -8.99, 9.95], [-2.9, -6.21, 10.33], [-2.9, -2.78, 10.33], [-2.9, -8.99, 11.95], [-1.45, -3.0, 11.95], [-7.26, -6.0, 11.95], [-2.9, -4.5, 12.5], [-2.9, -1.77, 12.97], [-2.9, -7.23, 12.97], [-2.91, -4.49, 14.54], [-7.26, -7.49, 14.54], [-1.45, -1.5, 14.55], [-5.82, 0.0, 15.1], [-2.92, -6.26, 15.55], [-2.89, -2.73, 15.55], [-5.82, -0.0, 17.15], [-1.45, -3.0, 17.18], [-7.26, -6.01, 17.09], [-2.98, -4.49, 17.77], [-2.87, -1.8, 18.16], [-2.82, -7.23, 18.09], [-4.36, -0.84, 29.11], [-1.45, -0.83, 29.33], [-1.45, -0.83, 26.34], [-4.36, -0.83, 26.35], [-4.36, -0.85, 23.45], [-1.45, -0.85, 23.33], [-1.45, -1.05, 20.1], [-4.36, -0.84, 20.68], [-1.45, -3.83, 29.11], [-4.36, -3.83, 29.33], [-4.36, -3.83, 26.34], [-1.45, -3.83, 26.35], [-1.46, -3.84, 23.43], [-4.36, -3.84, 23.31], [-4.36, -3.85, 20.13], [-1.45, -3.92, 20.61], [-4.36, -6.83, 29.11], [-7.26, -6.83, 29.33], [-7.26, -6.82, 26.34], [-4.36, -6.83, 26.35], [-4.36, -6.84, 23.43], [-7.26, -6.84, 23.35], [-7.26, -7.0, 20.2], [-4.36, -6.74, 20.66]], "largest_force_eV_per_A": 0.046}, "notes_on_the_results": {"warnings": ["Alone, the slab of TaN has rearranged, moving an atom of Ta by 1.5 Å. Its bare levels are that slab's, and the work is measured against it.", "The method joins the film to the table's slab again only where under 0.5 J/m² of work is left, so this joined cell is the search's own, and may not be the lowest. A lower one would have a higher work, and could have another line-up and dipole.", "The comparison with measurements had each search's own bare slabs and joined cell, so it doesn't test a work that is found this way."], "why_null": "Values of work_of_separation_J_per_m2 that aren't known to be sound are left out."}, "run_times": ["structure search with the learned potential PET-MAD and D3 (84 atoms): 125 s on 16 vCPUs (AMD EPYC).", "r²SCAN+rVV10 relaxation of a slab in our DFT code, 3 runs (24 to 84 atoms): 45 to 203 s each on 16 vCPUs (AMD EPYC, Intel Xeon).", "r²SCAN+rVV10 single point of a slab in our DFT code, 3 runs (24 to 84 atoms): 31 to 148 s each on 16 vCPUs (AMD EPYC, Intel Xeon).", "r²SCAN+rVV10 single point of the table's slab in our DFT code (60 atoms): 35 s on 16 vCPUs (Intel Xeon)."]}